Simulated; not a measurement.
{"formula": "Ba2GaSnN", "space_group": "P2_1/m", "property": "orbital make-up of the electronic states", "method": {"name": "r²SCAN+rVV10, with Löwdin's projections of the states", "program": "our DFT code", "known_error": "In our tests on 61 crystals, our DFT code and VASP agreed within 0.05 eV on a centre and 1 point on a share nine times in ten, but another choice of orbitals often changes a share by 10 to 60% of itself, and typically moves a centre by 0.1 eV, or by 0.3 for an early metal's d and 0.7 for a metal's p."}, "notes": ["Our DFT code projects the states on free atoms' orbitals, made orthogonal by Löwdin's method, and our own script averages over energy, so counts and shares are approximate.", "A shell's centre is the mean energy of the middle 80% of its filled states, over all its element's atoms, and its marks are the means around their 10% and 90% points. Its count includes its share of the bonds, so a formally empty shell has one too.", "What a shell has below the lowest energy that is counted, as in the 2s bands of N, O and F, is left out, so its count can be short.", "Energies are from the Fermi level, and states are counted down to −12 eV, or −17 for Ba 5p, Ga 4s and Sn 5s. A shell may have gaps between its marks, so its centre is a mean and needn't be a level. Weight in a distant band can pull a mark far out, and the centre too.", "Densities of states are of both spins, and are converged to about 5%, except beside narrow peaks and in dips. Those at the Fermi level are averaged over about 0.1 eV, so beside a steep edge they take in its tail.", "The rest of the states lies in shells that aren't named, such as most elements' outer s, or in no orbital, as between the atoms. Most metals' empty p shells aren't projected on, so their neighbours' counts and shares take in part of that weight.", "The empty d shell of Ba is projected on for the shares, and not for the counts.", "The d shell of Ba is wide enough to take in part of the neighbours' states, so its weight at the Fermi level can be too high.", "These states are calculated without spin–orbit coupling, which would split Ba 5p and Sn 5p."], "caution": "The crystal's structure or ground state is in some doubt; see the notes after the results.", "structure": {"cell": {"a": 7.396, "b": 4.38, "c": 9.488, "beta": 109.2}, "sites": [["Ba", "2e", 0.1926, 0.25, 0.3743], ["Ba", "2e", 0.199, 0.25, 0.9641], ["Ga", "2e", 0.5517, 0.25, 0.7611], ["Sn", "2e", 0.6641, 0.25, 0.2978], ["N", "2e", 0.8201, 0.25, 0.8319]], "relaxed_in": "r²SCAN+rVV10", "starting_structure": "a calculated one, made by putting other elements into a structure from the Materials Project or the Crystallography Open Database and relaxing it with the learned potential PET-OMat"}, "values": {"filled_shells": {"Ba 5p": {"electrons_per_atom": 6.0, "centre_eV": -13.54, "lower_mark_eV": -14.2, "upper_mark_eV": -12.7}, "Ga 4s": {"electrons_per_atom": 1.1, "centre_eV": -6.76, "lower_mark_eV": -12.8, "upper_mark_eV": -3.9}, "Ga 4p": {"electrons_per_atom": 1.8, "centre_eV": -2.93, "lower_mark_eV": -7.5, "upper_mark_eV": -0.9}, "Sn 5s": {"electrons_per_atom": 1.5, "centre_eV": -6.9, "lower_mark_eV": -8.3, "upper_mark_eV": -3.3}, "Sn 5p": {"electrons_per_atom": 3.5, "centre_eV": -1.46, "lower_mark_eV": -4.1, "upper_mark_eV": -0.6}, "N 2p": {"electrons_per_atom": 4.5, "centre_eV": -2.34, "lower_mark_eV": -4.0, "upper_mark_eV": -1.1}}, "states_at_the_fermi_level_per_eV_per_atom": 0.066, "mean_states_per_eV_per_atom_in_ranges_from_the_fermi_level": {"−1.5 to 0 eV": 0.54, "−0.3 to 0 eV": 0.06, "0 to 0.3 eV": 0.1, "0 to 1.5 eV": 0.35}, "shares_at_the_fermi_level_percent": {"Ba 5d": 37, "Ga 4p": 25, "Sn 5p": 22, "N 2p": 12, "the rest": 3}, "states_at_the_fermi_level_per_eV_per_atom_of_its_element": {"Ba 5d": 0.061, "Ga 4s": 0.001, "Ga 4p": 0.082, "Sn 5s": 0.001, "Sn 5p": 0.072, "N 2p": 0.04}}, "ground_state": {"method": "r²SCAN+rVV10", "program": "our DFT code", "energy_above_hull_meV_per_atom": 0, "magnetic_order": "none"}, "notes_on_the_results": {"notes": ["Within 1.5 eV of the Fermi level the density of states, per eV and atom and averaged over about 0.1 eV, is highest (1.10) at −1.15 eV. It stays above half of that from −1.33 to −0.58 eV. Within 1.5 eV of the Fermi level it is lowest (0.046) at −0.05 eV.", "The remaining notes are on the crystal's structure and ground state.", "The ground state's bands, in r²SCAN+rVV10, touch or overlap only slightly, and that functional can close a real gap."]}, "run_times": {"this_property": ["Our DFT code, r²SCAN+rVV10 single point with density of states, 2 runs (10 atoms, 160 k-points, 1,200-point k-mesh for the density of states): 54 to 55 s each on 16 vCPUs (AMD EPYC).", "Of these, the runs added for the analysis of the shells (methods run: r²SCAN+rVV10) used 14 vCPU-minutes.", "Of these, the runs added for the analysis of the Fermi level (methods run: r²SCAN+rVV10) used 15 vCPU-minutes.", "A calculation may also rest on runs that weren't added for it."]}}